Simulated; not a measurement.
{"formula": "Cu3Ru4O12", "space_group": "Im-3", "property": "magnetocrystalline anisotropy and orbital moments", "method": {"name": "r²SCAN with spin–orbit coupling, by second variation with a local stand-in for r²SCAN's exchange–correlation kernel in the spins' response", "program": "dft", "known_error": "On 20 ferromagnetic metals in our tests, given their measured structures and orders, it had the measured easy direction for 15 and the anisotropy constant within a factor of two for 10, but another order can reverse its sign."}, "notes": ["These values belong to the calculated collinear order, which may well not be the real one, and another order would have others.", "The finest k-mesh has 216 points, with 116 empty bands and a smearing of 0.1 eV.", "In the calculated order, spins are opposed in all of the Cu–Ru pairs at 3.19 Å and in none of the Cu–Cu pairs at 3.68 Å. The real crystal's pattern can be another.", "The remaining notes are on the crystal's structure and ground state.", "r²SCAN+U can choose the wrong magnetic order, or give one to a crystal that really has none."], "caution": "The crystal's structure or ground state is in some doubt; see the notes after the results.", "structure": {"cell": {"a": 7.357}, "sites": [["Cu", "6b", 0, 0.5, 0.5], ["Ru", "8c", 0.25, 0.25, 0.25], ["O", "24g", 0, 0.1811, 0.3134]], "relaxed_in": "r²SCAN+U (U = 3 eV on Cu)", "starting_structure": "a calculated one from the Alexandria database"}, "values": {"anisotropy_constant_MJ_per_m3": null}, "ground_state": {"method": "r²SCAN+U", "program": "dft", "energy_above_hull_meV_per_atom": 0, "magnetic_order": "ferrimagnetic"}, "notes_on_the_results": {"notes": ["None of the figures below is given as a value, since it is an oxide or a halide that comes out as a metal, which is often false and then spoils the anisotropy.", "Spin–orbit coupling is added to the collinear state by second variation. In r²SCAN the spin moments within atomic spheres are Cu −0.38, Ru 1.16, O 0.15 μB. This calculation leaves out the U, so its moments and gap differ from the ground state's. The net spin moment gives μ₀M = 0.41 T.", "Orbital moments within atomic spheres, in second variation, with the spins along a, and positive where parallel to the atom's spin: Cu 0.021; Ru 0.013; O 0.005 μB.", "The remaining notes are on the crystal's structure and ground state.", "The crystal comes out as a metal with its U, which suits insulators: a U favours moments, and an order of charges or orbitals that would open a gap can be missed.", "The ground state leaves out spin–orbit coupling, which is strong on Ru, and can change or remove the moments, and with them the order and any gap."]}, "run_times": {"this_property": ["r²SCAN single point with force-theorem magnetic anisotropy (19 atoms, 6×6×6 k-mesh, spin-polarised): 22 s on 16 vCPUs (AMD EPYC)."]}}